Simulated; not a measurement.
{"formula": "MgSiO3", "space_group": "P2_1/c", "property": "Seebeck coefficient against doping and temperature", "of": {"carriers": "electrons"}, "method": {"name": "Boltzmann equation at a constant relaxation time, on HSE06's bands with spin–orbit coupling, as our own script fitted them to its levels and r²SCAN's", "program": "The DFT code and BoltzTraP2 26.3.1", "known_error": "In our only tests with gaps over 1 eV in r²SCAN, on three oxides and TiCoSb, whose gaps reach 2.2 eV, it fell short of all 14 measured coefficients, typically by a third. Our checks add no k-points between the lines that a note describes, so a value can occasionally be off by several times what they show, above all where many bands cross near an edge, as in a supercell."}, "notes": ["Each mass is that of one parabolic band with as many electrons and the same conductivity or Seebeck coefficient.", "The values without an axis are for grains of all orientations side by side. In so low a symmetry the axes are the conductivity's principal ones, which are found anew at each doping and temperature.", "While one sign of carrier conducts, the coefficient depends on how the relaxation time changes with energy, and not on its length. The second set of values has scattering in proportion to the density of states, which in doped crystals missed measurements by more, nearly always falling short, and sometimes had the wrong sign.", "The highest power factor is sought among the dopings of 10¹⁷ to 10²¹ per cm³ that give the coefficient the carriers' own sign, and leave the Fermi level within 0.5 eV of the gap.", "Doping only moves the Fermi level in the static crystal's bands, which is crude at 10²¹ per cm³. Phonon drag and polarons are left out, and whether the crystal can be so doped or so heated isn't calculated.", "The remaining notes are on the crystal's structure and ground state.", "The gap in r²SCAN is typically 20 to 30% too narrow, by our tests."], "caution": "Some of these results are doubtful; see the notes after them.", "structure": {"cell": {"a": 9.375, "b": 8.81, "c": 5.166, "beta": 103.28}, "sites": [["Mg", "4e", 0.2441, 0.0127, 0.4573], ["Mg", "4e", 0.2489, 0.6536, 0.4652], ["Si", "4e", 0.0536, 0.1629, 0.825], ["Si", "4e", 0.4567, 0.159, 0.2527], ["O", "4e", 0.1057, 0.193, 0.1543], ["O", "4e", 0.1239, 0.6604, 0.7474], ["O", "4e", 0.1344, 0.0176, 0.7447], ["O", "4e", 0.3665, 0.6604, 0.1797], ["O", "4e", 0.3769, 0.5009, 0.6979], ["O", "4e", 0.3938, 0.2185, 0.5115]], "relaxed_in": "r²SCAN", "starting_structure": "a measured one from the Crystallography Open Database"}, "values": {"net_doping_per_cm3": [1e+18, 1e+19, 1e+20, 1e+21], "seebeck_coefficient_microvolt_per_K": {"300 K": [-386, -197, -60, null], "600 K": [-476, -281, -111, null], "900 K": [-529, -332, -151, null]}, "seebeck_coefficient_with_scattering_by_density_of_states_microvolt_per_K": {"300 K": [-341, -157, -38, null], "600 K": [-429, -236, -77, null], "900 K": [-480, -285, -110, null]}, "seebeck_coefficient_by_axis_microvolt_per_K": {"best conducting": {"300 K": [-386, -197, -60, null], "600 K": [-476, -281, -112, null], "900 K": [-530, -334, -153, null]}, "second": {"300 K": [-386, -197, -60, null], "600 K": [-476, -281, -112, null], "900 K": [-530, -333, -152, null]}, "third": {"300 K": [-385, -196, -60, null], "600 K": [-475, -280, -110, null], "900 K": [-527, -330, -148, null]}}, "conductivity_over_relaxation_time_1e18_per_ohm_m_s": {"300 K": [0.064, 0.64, 6.1, null], "600 K": [0.063, 0.63, 6.1, null], "900 K": [0.061, 0.61, 5.9, null]}, "conductivity_over_relaxation_time_by_axis_1e18_per_ohm_m_s": {"best conducting": {"300 K": [0.07, 0.69, 6.7, null], "600 K": [0.068, 0.68, 6.6, null], "900 K": [0.067, 0.67, 6.5, null]}, "second": {"300 K": [0.063, 0.63, 6.1, null], "600 K": [0.062, 0.62, 6.0, null], "900 K": [0.061, 0.6, 5.9, null]}, "third": {"300 K": [0.06, 0.59, 5.7, null], "600 K": [0.058, 0.58, 5.6, null], "900 K": [0.056, 0.56, 5.4, null]}}, "fermi_level_above_the_conduction_band_bottom_eV": {"300 K": [-0.05, 0.02, 0.17, null], "600 K": [-0.16, -0.03, 0.16, null], "900 K": [-0.28, -0.1, 0.14, null]}, "conductivity_mass_in_electron_masses": {"300 K": [0.44, 0.44, 0.46, null], "600 K": [0.45, 0.45, 0.47, null], "900 K": [0.46, 0.46, 0.47, null]}, "seebeck_mass_in_electron_masses": {"300 K": [0.43, 0.43, 0.44, null], "600 K": [0.44, 0.44, 0.44, null], "900 K": [0.44, 0.44, 0.44, null]}, "highest_power_factor_over_relaxation_time_1e10_W_per_m_K2_s": {"300 K": 2.7, "600 K": 7.6, "900 K": 14}, "doping_at_that_power_factor_per_cm3": {"300 K": 3e+19, "600 K": 7e+19, "900 K": 1e+20}, "seebeck_coefficient_at_that_power_factor_microvolt_per_K": {"300 K": -131, "600 K": -133, "900 K": -136}, "gap_of_these_bands_eV": 6.72}, "ground_state": {"method": "r²SCAN", "program": "dft", "energy_above_hull_meV_per_atom": 0, "magnetic_order": "none"}, "notes_on_the_results": {"notes": ["The bands are r²SCAN's, corrected by a fit to HSE06's own levels at 37 k-points. Near the edges the fit misses a point that is left out of it by about 1 meV, on average.", "The bands have a gap of 6.72 eV, against a gap of 5.64 eV in r²SCAN with spin–orbit coupling.", "Within 0.3 eV of their bottom, the conduction bands have minima at Γ (one valley).", "The sums count the calculated bands' states within 1.2 eV of the band edges, with BoltzTraP2's limit on the Fermi function's argument (fd._FD_XMAX) set to 60. For the second set, our script finds the mean squared velocity at each energy in bins of 0.005 meV, on up to eight randomly shifted k-meshes.", "BoltzTraP2 interpolated the bands from 702 k-points that symmetry leaves distinct, and misses further points near the edges by about 1 meV. The crystal's lattice planes lie up to 9.1 Å apart, so each k-point near a band edge was put on a line of 16 across the zone, at right angles to those planes. As a check, the sums were repeated with lines of half as many, and with a Fourier series that is smoother from one line to the next, each time with other random shifts. That changes the given tables of Seebeck coefficients and conductivities by 1% or less, with a coefficient's size taken as at least 86 μV/K and at most 500.", "A null Seebeck coefficient at one doping is where the Fermi level would lie over 0.5 eV beyond the gap, which wasn't calculated."]}, "run_times": {"this_property": ["r²SCAN+SOC single point with band energies, 15 runs (40 atoms, 24 k-points): from 27 s (bands at 7 k-points) to 3.2 min (bands at 59 k-points) on 16 vCPUs, summing to 24 min.", "Gaussian-process model of a hybrid's correction to the bands, 3 runs: 1 to 2 s each on 4 vCPUs (AMD EPYC), summing to 5 s.", "HSE06+SOC single point with band energies, 5 runs (40 atoms, 12 k-points, bands at 6 k-points, light settings): 2.5 to 3.4 min each on 32 vCPUs (AMD EPYC), summing to 14 min.", "BoltzTraP2, band interpolation and Boltzmann transport, 3 runs (40 atoms, 18 bands): from 39 s to 55 s (both of those: 702 irreducible k-points) on 4 vCPUs (AMD EPYC), summing to 2.3 min.", "BoltzTraP2, band interpolation and search for valleys (40 atoms, 18 bands, 119 irreducible k-points): 4 s on 4 vCPUs (AMD EPYC).", "Together these used 14 vCPU-hours."]}}